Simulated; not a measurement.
{"formula": "HfNi4Al", "space_group": "F-43m", "property": "electric field gradients and quadrupole couplings", "method": {"name": "r²SCAN", "program": "our DFT code", "known_error": "In our tests on 74 crystals, 83 quadrupole couplings of various elements lay typically 10% from the measured ones, and within 25% four times in five, though small ones can be far off."}, "notes": ["The gradients are for atoms at rest. Vzz is the tensor's principal value of largest size. A coupling is the size of eQVzz/h, for the isotope's tabulated quadrupole moment Q (Stone, IAEA, INDC(NDS)-0833, 2021).", "Spin–orbit coupling is left out, which can move the gradients at and beside Hf. In our tests it moved some heavy elements' by next to nothing, and Bi's in Bi₂Se₃ by over half.", "The gradient at Ni is less sure than the known error says. In our repeats of gradients over 0.3 × 10²¹ V/m² that passed our other checks, our DFT code's and VASP's sizes differed by over a quarter at 17 of 48 sites of Ni and 12 of 44 of Ir, against 4% of all others."], "structure": {"cell": {"a": 6.707}, "sites": [["Hf", "4a", 0, 0, 0], ["Ni", "16e", 0.6244, 0.6244, 0.6244], ["Al", "4c", 0.25, 0.25, 0.25]], "relaxed_in": "r²SCAN", "starting_structure": "a calculated one from the Alexandria database"}, "values": {"sites": {"Hf": {"Vzz_1e21_V_per_m2": 0.0}, "Ni": {"Vzz_1e21_V_per_m2": -4.62, "asymmetry": 0.0, "Vzz_axis": "along ⟨111⟩", "isotope": "61Ni", "quadrupole_coupling_size_MHz": 18.1, "highest_NQR_line_MHz": 9.04}, "Al": {"Vzz_1e21_V_per_m2": 0.0}}}, "ground_state": {"method": "r²SCAN", "program": "our DFT code", "energy_above_hull_meV_per_atom": 75, "magnetic_order": "none"}, "notes_on_the_results": {"notes": ["Among the atoms of Ni, Vzz lies along 4 different directions.", "By Löwdin's projections, Ni's d orbitals hold 8.83 electrons, and dxy + dx²−y² − (dxz + dyz)/2 − dz² is +0.01, with z along the axis of Vzz. These counts move charge from anions to cations, so they compare only between sites with like neighbours, and to about 0.03 electron. A positive imbalance makes Vzz more positive, but uneven p orbitals, which aren't counted, often outweigh it."]}, "run_times": {"this_property": ["Our DFT code, r²SCAN single point with electric field gradients, 2 runs (6 atoms): 14 s (14×14×14 k-mesh) and 22 s (17×17×17 k-mesh) on 4 vCPUs (AMD EPYC).", "Our DFT code, r²SCAN single point (6 atoms, 11×11×11 k-mesh): 10 s on 4 vCPUs (AMD EPYC).", "Together these used 3.1 vCPU-minutes."]}}